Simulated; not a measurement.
{"material": "amorphous B₄₃C₂₆H₂₂N₉ at 2.333 g/cm³", "family": "covalent amorphous films", "design": {"base": "B", "second": "N", "second_percent": 9, "third": "C", "third_percent": 26, "fourth": "H", "fourth_percent": 22, "packing": 89}, "nominal_atomic_percent": {"B": 43.0, "C": 26.0, "H": 22.0, "N": 9.0}, "method": "One cell of this glass, which learned potentials quenched from the melt and DFT then relaxed. One cell's values scatter about the glass's. Springs hindered gas molecules from forming while it was hot, and where there is Si they also hinder any O from bonding to C or H. The density is an input. So fast a quench leaves far more dangling bonds than a real film has, and the composition may really crystallise or unmix. VASP then calculated the cells in r²SCAN+rVV10 at one k-point, without spin. A cell counts as relaxed if no force is over 0.15 eV/Å. A learned potential proposes how the ions follow a strain or a field, and directions in which it slides are pinned. That can leave one cell's modulus a fifth too high. The moduli are Voigt's averages, an upper bound. Neighbours are counted within 0.4 Å of the sum of their covalent radii but not across four-membered rings, and their means are over the atoms other than hydrogen. The mean bond length averages each kind of bond's median, and leaves out bonds to hydrogen. The formation energy is from the elements' crystals and molecules, whose runs had their own cutoff and k-meshes, with no correction. The electrons' responses are plain r²SCAN's. The spectrum is of independent electrons on a finer mesh, with the empty bands raised by HSE06's shift. The index is at 633 nm, from ε∞ in a finite field, with that spectrum's dispersion. A defect's absorption can pull a cell's index below √ε∞.", "check_against_measurements": {"summary": "Against measurements on deposited films, at their measured densities, this method's mean error, and its root-mean-square error in a change, were: Young's modulus 15% high and 31% (9 cases, and 4 with no value); index 31% high and 76% (10 cases, and 7 with no value); dielectric constant κ 4% low and 23% (13 cases, and 1 with no value). Over amorphous materials of all sorts, they were 1% high and 2% for 50 bond lengths, and 1% high and 13% for 53 coordination numbers. The index did no better than predicting no change. No formation energy or thermal conductivity was compared.", "properties": {"Young's modulus": {"bar": "missed, with an error in a change of 31%, against a bar of 22% and 143% for predicting no change", "least_change_taken_as_resolved": "37%"}, "dielectric constant κ": {"bar": "missed, with an error in a change of 23%, against a bar of 15% and 40% for predicting no change", "least_change_taken_as_resolved": "27%"}, "mean bond length": {"bar": "missed, with an error in a change of 2.7% among films, against a bar of 2% and 22% for predicting no change", "least_change_taken_as_resolved": "4%"}, "mean coordination number": {"bar": "missed, with an error in a change of 13% (15% among films), against a bar of 10% and 69% for predicting no change", "least_change_taken_as_resolved": "17%"}}, "failed": {"refractive index": "an error in a change of 76%, against a bar of 3.5% and 18% for predicting no change"}}, "atoms_in_the_cell": {"B": 51, "C": 31, "H": 26, "N": 11}, "density_g_per_cm3": 2.333, "youngs_modulus_gpa": 272.914, "mean_coordination": 4.097, "mean_bond_length_angstrom": 1.602, "formation_energy_ev_per_atom": 0.015, "pressure_gpa": 12.22, "static_dielectric_constant": 9.289, "refractive_index": 2.713, "bulk_modulus_gpa": 186.093, "shear_modulus_gpa": 108.681, "electronic_dielectric_constant": 6.403, "hse06_gap_between_levels_at_gamma_ev": 1.476, "failures": [], "structure_from_the_learned_potential": {"cubic_cell_side_angstrom": 9.228, "positions_angstrom": {"B": [[4.149, 1.471, 5.739], [4.69, 5.63, 6.867], [2.663, 5.164, 5.692], [6.1, 8.926, 9.095], [2.443, 1.53, 3.67], [8.147, 6.133, 3.346], [1.768, 4.285, 7.351], [0.193, 2.856, 7.118], [6.251, 7.971, 6.341], [2.398, 8.372, 7.508], [0.59, 8.145, 5.989], [5.642, 4.792, 2.878], [2.518, 1.159, 0.133], [2.959, 9.063, 1.959], [6.255, 5.884, 6.266], [4.079, 6.51, 8.756], [9.018, 4.72, 7.229], [8.471, 3.734, 4.732], [7.093, 2.712, 6.956], [4.784, 8.991, 6.043], [0.268, 8.13, 8.166], [5.082, 8.62, 7.665], [2.572, 3.487, 0.546], [4.886, 3.572, 7.717], [7.159, 8.551, 3.265], [0.174, 3.149, 0.103], [5.049, 5.711, 4.94], [7.815, 5.172, 5.975], [2.588, 6.838, 0.738], [1.475, 6.717, 7.854], [7.477, 9.153, 6.917], [0.059, 1.448, 4.185], [7.217, 4.517, 8.772], [5.206, 1.097, 7.073], [4.377, 8.842, 0.029], [8.567, 7.616, 1.317], [6.375, 0.305, 5.48], [4.826, 0.503, 3.639], [0.134, 5.971, 5.668], [3.774, 5.978, 2.741], [1.809, 2.999, 5.32], [4.208, 6.467, 1.199], [6.481, 6.859, 5.017], [3.347, 7.624, 5.777], [7.221, 6.926, 8.69], [2.697, 1.895, 7.243], [5.136, 5.453, 0.273], [1.331, 6.902, 2.378], [4.023, 3.335, 4.417], [0.26, 5.781, 0.032], [0.579, 0.656, 7.894]], "C": [[3.765, 3.582, 1.605], [3.77, 6.169, 5.71], [5.243, 4.29, 4.261], [8.996, 8.997, 6.874], [6.704, 1.286, 6.701], [4.114, 4.901, 8.236], [1.422, 1.459, 1.329], [8.723, 5.211, 4.519], [1.813, 5.848, 9.123], [4.561, 4.871, 1.731], [8.702, 7.101, 9.054], [4.205, 2.302, 7.073], [6.635, 8.113, 7.878], [7.779, 8.842, 1.836], [1.269, 5.597, 6.652], [4.0, 8.529, 3.064], [3.923, 1.718, 4.231], [6.918, 0.523, 0.92], [8.289, 3.509, 6.294], [6.395, 0.504, 3.922], [2.105, 0.676, 7.875], [1.158, 2.944, 1.216], [6.382, 3.359, 8.186], [8.198, 2.46, 3.794], [3.788, 7.857, 8.163], [2.26, 5.906, 3.161], [6.773, 1.958, 3.678], [8.761, 4.491, 8.877], [2.07, 8.351, 5.811], [2.549, 4.601, 8.64], [4.614, 7.267, 2.563]], "H": [[2.092, 6.204, 4.193], [1.835, 4.913, 3.086], [8.613, 0.238, 2.202], [5.689, 7.228, 2.597], [3.307, 3.377, 2.566], [6.169, 1.024, 1.525], [4.448, 2.746, 1.438], [7.043, 5.534, 1.571], [7.582, 4.28, 2.439], [6.213, 2.442, 4.443], [3.223, 8.253, 3.783], [9.194, 0.257, 4.105], [8.104, 1.81, 8.312], [0.535, 9.055, 8.997], [0.509, 0.891, 1.181], [6.118, 3.926, 4.783], [4.222, 8.366, 5.142], [2.182, 0.148, 5.485], [9.111, 7.201, 5.421], [8.577, 2.692, 2.786], [5.386, 8.195, 0.675], [6.234, 2.54, 8.908], [6.339, 2.333, 2.747], [7.551, 1.316, 0.551], [2.929, 2.432, 9.108], [0.973, 3.519, 2.12]], "N": [[1.625, 2.916, 6.771], [9.114, 2.002, 8.322], [9.136, 6.745, 2.347], [3.647, 0.511, 0.782], [7.086, 5.173, 2.533], [2.827, 3.921, 5.004], [6.548, 5.718, 9.136], [2.113, 0.93, 2.475], [7.303, 7.279, 3.926], [1.34, 2.022, 4.465], [2.006, 7.885, 1.485]]}}, "structure_relaxed_by_dft": {"cubic_cell_side_angstrom": 9.228, "positions_angstrom": {"B": [[4.228, 1.462, 5.747], [4.793, 5.398, 6.785], [2.694, 5.168, 5.642], [6.078, 9.031, 9.075], [2.453, 1.514, 3.761], [8.129, 6.093, 3.273], [1.846, 4.364, 7.344], [0.152, 2.844, 7.113], [6.287, 7.943, 6.347], [2.39, 8.445, 7.513], [0.617, 8.215, 5.94], [5.647, 4.752, 2.826], [2.387, 0.946, 0.248], [2.946, 9.057, 2.042], [6.286, 6.011, 6.291], [4.053, 6.519, 8.781], [8.984, 4.785, 7.169], [8.493, 3.713, 4.687], [7.07, 2.695, 6.926], [4.82, 9.009, 6.096], [0.251, 8.146, 8.155], [5.051, 8.552, 7.678], [2.58, 3.528, 0.475], [4.906, 3.744, 7.45], [7.161, 8.534, 3.218], [0.167, 3.152, 0.057], [5.103, 5.559, 5.087], [7.828, 5.216, 5.967], [2.583, 6.913, 0.704], [1.467, 6.759, 7.832], [7.461, 9.118, 6.922], [0.107, 1.432, 4.196], [7.229, 4.548, 8.701], [5.169, 1.119, 7.215], [4.344, 8.91, 0.018], [8.543, 7.598, 1.267], [6.438, 0.217, 5.482], [4.852, 0.476, 3.661], [0.194, 5.943, 5.594], [3.723, 5.947, 2.724], [1.857, 2.968, 5.429], [4.202, 6.49, 1.192], [6.555, 6.83, 4.97], [3.387, 7.595, 5.789], [7.21, 6.911, 8.684], [2.719, 2.007, 7.554], [5.134, 5.451, 0.268], [1.295, 6.885, 2.348], [4.047, 3.297, 4.412], [0.279, 5.796, 0.002], [0.532, 0.67, 7.923]], "C": [[3.756, 3.567, 1.554], [3.802, 6.163, 5.686], [5.265, 4.252, 4.215], [8.99, 8.998, 6.853], [6.648, 1.265, 6.712], [4.139, 4.99, 8.262], [1.381, 1.451, 1.399], [8.72, 5.202, 4.478], [1.812, 5.907, 9.098], [4.528, 4.88, 1.715], [8.696, 7.091, 9.005], [4.192, 2.317, 7.082], [6.614, 8.108, 7.924], [7.76, 8.82, 1.788], [1.319, 5.62, 6.613], [4.019, 8.5, 3.118], [3.958, 1.692, 4.247], [6.906, 0.574, 0.939], [8.291, 3.511, 6.246], [6.433, 0.468, 3.915], [2.068, 0.685, 7.978], [1.165, 2.953, 1.169], [6.385, 3.415, 8.102], [8.238, 2.436, 3.759], [3.735, 7.864, 8.203], [2.222, 5.896, 3.154], [6.809, 1.928, 3.688], [8.804, 4.503, 8.796], [2.112, 8.371, 5.838], [2.602, 4.685, 8.632], [4.581, 7.207, 2.626]], "H": [[2.127, 6.315, 4.161], [1.769, 4.909, 3.182], [8.62, 0.151, 2.209], [5.659, 7.114, 2.619], [3.302, 3.322, 2.518], [6.138, 1.027, 1.57], [4.456, 2.74, 1.369], [7.108, 5.356, 1.497], [7.594, 4.166, 2.53], [6.288, 2.379, 4.507], [3.226, 8.264, 3.847], [0.005, 0.239, 4.123], [8.044, 1.839, 8.33], [0.398, 9.086, 9.021], [0.416, 0.956, 1.305], [6.166, 3.862, 4.677], [4.233, 8.398, 5.212], [2.252, 0.17, 5.511], [9.161, 7.207, 5.378], [8.613, 2.627, 2.735], [5.334, 8.29, 0.661], [6.087, 2.692, 8.881], [6.322, 2.348, 2.799], [7.517, 1.412, 0.619], [2.899, 2.564, 8.862], [0.988, 3.588, 2.045]], "N": [[1.609, 2.977, 6.885], [9.06, 2.001, 8.302], [9.112, 6.708, 2.289], [3.609, 0.531, 0.842], [7.093, 5.058, 2.487], [2.855, 3.889, 5.04], [6.55, 5.724, 9.178], [2.075, 0.913, 2.578], [7.279, 7.238, 3.847], [1.354, 2.012, 4.575], [1.977, 7.915, 1.505]]}}, "run_times": ["melt and quenches on learned NEPs in LAMMPS, and an anneal on PET-MAD-S 1.6, 6 runs (116 to 119 atoms): 4,823 to 5,318 s each on 4 vCPUs (AMD EPYC, Intel Xeon).", "r²SCAN+rVV10 relaxation in VASP, 6 runs (116 to 119 atoms): 451 to 860 s each on 16 vCPUs (AMD EPYC, Intel Xeon).", "r²SCAN response to a field in VASP, 4 runs (116 to 119 atoms): 404 to 791 s each on 16 vCPUs (AMD EPYC, Intel Xeon).", "r²SCAN+rVV10 force constants in VASP, with no result: 357 s on 16 vCPUs (AMD EPYC).", "r²SCAN+rVV10 elastic constants in VASP, 4 runs (116 to 119 atoms): 731 to 1,162 s each on 16 vCPUs (AMD EPYC, Intel Xeon).", "HSE06 levels in VASP, 4 runs (116 to 119 atoms): 36 to 66 s each on 16 vCPUs (AMD EPYC, Intel Xeon).", "r²SCAN optical spectrum in VASP, 4 runs (116 to 119 atoms): 156 to 265 s each on 16 vCPUs (AMD EPYC, Intel Xeon).", "r²SCAN+rVV10 force constants in VASP, 3 runs (116 to 119 atoms): 506 to 898 s each on 16 vCPUs (AMD EPYC).", "r²SCAN+rVV10 elastic constants in VASP, with no result, 2 runs: 281 to 310 s each on 16 vCPUs (AMD EPYC)."]}